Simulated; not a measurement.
{"material": "amorphous SiO₂/largely crystalline HfO₂ with an oxide layer of 50% Lu and 50% Tl", "family": "dipole layers between amorphous silica and largely crystalline hafnia", "design": {"dopant": "Tl", "codopant": "Lu", "share": 50}, "added_cations_1e14_per_cm2": {"Lu": 3.63, "Tl": 3.63}, "method": "Learned potentials made this structure. NEP89 quenched the two films, and PET-MAD relaxed them, and then, with every mass set to 25 u, melted the middle of the stack at 5000 K, held it at 3200 K for 4.5 ps, cooled it to 1400 K in 9 ps and then to 100 K, and relaxed it. r²SCAN at 500 eV (PAW, Γ point, dipole correction) then relaxed it for up to 12 steps, towards 0.12 eV/Å. Atoms tagged 0 stayed where the potentials put them, and those tagged 2 moved as one body. The undoped stacks' and crystalline oxides' values were calculated beforehand in the DFT code, with the same PAW files. A threshold shift is the vacuum step of a blank, which is the same stack with a layer of HfO₂, less this stack's.", "check_against_measurements": "This method missed its check: for six elements, differences between mean shifts were 0.32 V off, where 0.25 was allowed and predicting no change gives 0.44. That supports a large change's direction, and not its size. The other quantities are unchecked. No measured shift was compared for Lu. No measured shift was compared for Tl.", "limits": "There is no silicon channel, gate metal or fixed charge, and the layer was put at the interface by hand. The potentials have no explicit long-range electrostatics. PET-MAD's energies favour large dipoles more than r²SCAN's do, so it probably exaggerates differences between layers. The slab's free faces can set its gap. The melt's height is fixed by an assumed volume for each oxide, which the added thickness mostly repeats.", "note": "This is one small glass. Its step scatters from glass to glass by 0.6 to 1.2 V, depending on the layer, so only the mean of many is a prediction. A state's shares are as the DFT code divides it among the atoms, and another division would give other shares.", "zero_of_the_shifts": "The blank only adds HfO₂ to HfO₂, which should shift nothing, yet its vacuum step lies 0.26 ± 0.05 V from that of the stack with no layer, for an unknown cause. So the zero of these shifts is unsure by about that much, and those from the blank were mostly more negative than the measured ones.", "threshold_shift_of_all_cells_V": {"mean": -0.734, "standard_error": 0.084, "cells": 125, "mean_from_the_stack_with_no_layer": -0.454}, "r2SCAN": {"vacuum_step_hafnia_less_silica_eV": -0.919, "slab_gap_eV": 3.881, "highest_filled_state_shares": {"Si": 0.02, "O": 0.7, "Hf": 0.01, "Tl": 0.22, "Lu": 0.04}, "lowest_empty_state_shares": {"Si": 0.0, "O": 0.4, "Hf": 0.6, "Tl": 0.0, "Lu": 0.0}, "threshold_shift_V": -0.043, "largest_force_left_eV_per_angstrom": 0.059, "dopants": {"Lu": {"effective_coordination_number": 5.54, "oxygen_bond_angstrom": 2.193, "share_of_its_oxygens_on_Si": 0.6, "share_of_its_oxygens_on_Hf": 0.4}, "Tl": {"effective_coordination_number": 3.54, "oxygen_bond_angstrom": 2.651, "share_of_its_oxygens_on_Si": 0.82, "share_of_its_oxygens_on_Hf": 0.29}}, "Si_O_Si_bridges": 42, "oxygens_on_one_Si": 12, "O_O_bonds": 0}, "structure_from_the_learned_potentials": {"cell_angstrom": [10.5, 10.5, 29.0], "elements": "Si O Si O O Si Si O Si O O O O Si O Si O O O O Si O Si O O Si Si Si O O O O Si O O Si O O O Si O O O Si O Si O O O O O O O Si Si O O O O O O O Si Si Si O Si O O Si O O Hf Hf Hf Hf Hf O O O Hf Hf O Hf Hf O O O O O O Hf O O O O O O Hf Hf O Hf O O O O O O Hf O O O Hf O Hf O Hf Hf O O O O O Hf O Hf O O O O O Hf Hf O Hf Hf O O O O O O O O O O O O O Tl Lu Lu O O O Tl Lu Lu Tl Tl", "tags": "1111001010010000000001011110000101010010101000101011001100011111111100112221222221112211211212121111121211121212221211212212121212211221211121221111111111111111", "positions_angstrom": [[7.216, 4.8, 9.032], [5.936, 2.404, 11.944], [9.779, 5.046, 10.872], [9.945, 0.695, 14.695], [0.617, 8.298, 5.699], [5.634, 7.336, 8.38], [5.805, 3.982, 11.556], [6.863, 6.361, 8.83], [9.344, 0.238, 13.246], [8.092, 10.269, 7.776], [0.619, 5.64, 5.835], [5.039, 8.418, 9.578], [3.835, 1.949, 5.209], [0.667, 4.243, 6.665], [4.625, 6.351, 7.554], [8.202, 0.136, 6.181], [4.425, 3.103, 7.451], [7.179, 9.641, 5.369], [0.771, 4.534, 8.264], [8.822, 2.155, 8.41], [4.677, 1.736, 8.289], [6.084, 4.094, 9.946], [8.435, 2.931, 7.043], [1.528, 8.734, 10.138], [9.215, 5.726, 12.249], [2.977, 5.454, 11.614], [2.414, 8.484, 11.487], [1.352, 7.004, 6.295], [7.817, 1.752, 6.058], [5.42, 7.312, 5.208], [9.778, 3.491, 6.343], [9.683, 10.242, 9.815], [3.579, 0.453, 5.852], [6.773, 4.89, 12.486], [2.006, 3.444, 6.233], [4.738, 9.914, 10.344], [9.753, 10.49, 5.701], [1.272, 7.04, 7.929], [3.205, 7.054, 11.675], [5.799, 8.831, 5.774], [8.545, 3.636, 13.937], [2.869, 7.014, 5.747], [1.527, 8.614, 12.804], [7.788, 0.97, 8.824], [6.238, 1.427, 8.613], [0.658, 9.84, 6.197], [8.567, 4.666, 9.866], [2.009, 0.063, 5.642], [0.073, 6.284, 10.165], [0.725, 9.852, 7.806], [7.877, 1.332, 10.452], [7.79, 0.846, 13.016], [3.978, 0.544, 7.43], [3.627, 3.347, 6.055], [1.535, 4.596, 14.474], [1.437, 0.925, 9.821], [5.976, 8.555, 7.367], [4.214, 4.76, 5.456], [7.401, 4.099, 7.566], [2.153, 4.956, 12.945], [8.163, 6.302, 14.444], [4.252, 0.909, 9.745], [8.145, 5.092, 13.377], [1.223, 5.874, 9.095], [6.873, 1.085, 11.721], [4.31, 4.544, 11.735], [0.72, 10.01, 9.419], [0.855, 3.133, 14.614], [4.566, 9.791, 5.291], [4.319, 6.324, 5.951], [0.137, 3.756, 11.127], [2.445, 5.338, 10.049], [6.787, 4.506, 22.26], [9.374, 2.752, 23.359], [4.124, 9.755, 23.352], [2.258, 4.486, 17.788], [9.376, 9.752, 23.356], [8.228, 1.006, 23.784], [5.378, 6.253, 21.776], [2.656, 6.254, 21.971], [1.54, 4.505, 22.263], [5.174, 6.409, 19.574], [3.676, 3.479, 18.66], [0.141, 2.865, 19.619], [9.374, 6.251, 23.358], [5.418, 4.508, 23.735], [1.353, 7.939, 20.093], [1.354, 4.565, 20.016], [0.168, 8.007, 23.725], [3.566, 6.034, 18.394], [3.351, 8.086, 16.4], [1.541, 8.006, 22.255], [6.435, 9.764, 18.107], [8.226, 4.505, 23.787], [8.369, 8.303, 16.576], [0.167, 4.501, 23.733], [9.299, 4.555, 19.966], [0.918, 1.009, 20.085], [2.474, 7.826, 18.088], [9.522, 2.767, 15.419], [4.07, 0.908, 19.506], [6.79, 8.0, 22.257], [0.989, 6.286, 17.861], [2.653, 2.757, 21.975], [6.605, 0.996, 20.143], [9.059, 9.146, 13.234], [6.412, 6.455, 18.068], [0.129, 2.747, 21.777], [5.1, 2.623, 19.622], [7.908, 6.251, 21.965], [4.016, 8.263, 19.392], [5.375, 2.763, 21.776], [6.791, 1.005, 22.257], [2.653, 9.756, 21.964], [0.163, 9.64, 19.65], [5.417, 1.007, 23.724], [7.568, 1.048, 18.183], [5.192, 9.855, 19.701], [8.227, 7.998, 23.784], [0.187, 8.172, 15.382], [7.903, 2.757, 21.97], [2.977, 8.009, 23.782], [8.8, 2.438, 18.974], [4.124, 2.757, 23.361], [1.064, 9.385, 17.85], [1.538, 1.005, 22.257], [8.852, 6.251, 18.261], [2.977, 1.004, 23.783], [9.042, 10.111, 18.521], [0.126, 9.756, 21.771], [5.418, 8.006, 23.728], [7.788, 8.079, 18.49], [7.892, 4.338, 18.518], [2.977, 4.508, 23.792], [4.126, 6.256, 23.361], [10.401, 6.259, 19.672], [5.376, 9.751, 21.768], [6.484, 8.008, 20.16], [9.314, 8.03, 19.884], [6.287, 4.564, 20.028], [0.133, 6.25, 21.778], [0.804, 3.109, 17.745], [0.167, 1.0, 23.731], [7.9, 9.752, 21.975], [2.577, 4.72, 15.748], [0.351, 5.68, 14.623], [6.415, 2.775, 18.072], [10.352, 0.941, 12.241], [8.447, 1.325, 16.452], [2.544, 9.727, 14.942], [9.572, 6.413, 16.221], [10.378, 7.512, 13.431], [6.047, 10.264, 11.269], [8.829, 4.21, 16.675], [3.598, 9.598, 11.458], [2.348, 1.626, 12.274], [9.88, 9.833, 16.399], [10.148, 1.828, 10.41], [4.796, 6.266, 15.74], [6.867, 8.597, 14.383]]}, "structure_after_r2SCAN": {"cell_angstrom": [10.5, 10.5, 29.0], "elements": "Si O Si O O Si Si O Si O O O O Si O Si O O O O Si O Si O O Si Si Si O O O O Si O O Si O O O Si O O O Si O Si O O O O O O O Si Si O O O O O O O Si Si Si O Si O O Si O O Hf Hf Hf Hf Hf O O O Hf Hf O Hf Hf O O O O O O Hf O O O O O O Hf Hf O Hf O O O O O O Hf O O O Hf O Hf O Hf Hf O O O O O Hf O Hf O O O O O Hf Hf O Hf Hf O O O O O O O O O O O O O Tl Lu Lu O O O Tl Lu Lu Tl Tl", "tags": "1111001010010000000001011110000101010010101000101011001100011111111100112221222221112211211212121111121211121212221211212212121212211221211121221111111111111111", "positions_angstrom": [[7.084, 4.771, 9.025], [5.646, 2.54, 11.818], [9.561, 5.165, 10.859], [9.564, 1.061, 14.726], [0.617, 8.298, 5.699], [5.634, 7.336, 8.38], [5.507, 4.118, 11.45], [6.863, 6.361, 8.83], [9.058, 0.578, 13.251], [8.092, 10.269, 7.776], [0.619, 5.64, 5.835], [5.008, 8.455, 9.578], [3.835, 1.949, 5.209], [0.667, 4.243, 6.665], [4.625, 6.351, 7.554], [8.202, 0.136, 6.181], [4.425, 3.103, 7.451], [7.179, 9.641, 5.369], [0.771, 4.534, 8.264], [8.822, 2.155, 8.41], [4.677, 1.736, 8.289], [5.794, 4.201, 9.83], [8.435, 2.931, 7.043], [1.27, 8.888, 10.206], [8.946, 5.952, 12.149], [2.712, 5.619, 11.69], [2.203, 8.649, 11.528], [1.352, 7.004, 6.295], [7.817, 1.752, 6.058], [5.42, 7.312, 5.208], [9.778, 3.491, 6.343], [9.491, 10.45, 9.73], [3.579, 0.453, 5.852], [6.5, 5.07, 12.289], [2.006, 3.444, 6.233], [4.646, 9.955, 10.333], [9.753, 10.49, 5.701], [1.272, 7.04, 7.929], [2.976, 7.214, 11.724], [5.799, 8.831, 5.774], [8.223, 3.958, 13.916], [2.869, 7.014, 5.747], [1.316, 8.83, 12.848], [7.788, 0.97, 8.824], [6.238, 1.427, 8.613], [0.658, 9.84, 6.197], [8.354, 4.51, 9.974], [2.009, 0.063, 5.642], [-0.247, 6.333, 9.959], [0.725, 9.852, 7.806], [7.748, 1.492, 10.45], [7.53, 1.198, 13.002], [3.978, 0.544, 7.43], [3.627, 3.347, 6.055], [1.04, 4.886, 14.454], [1.258, 1.073, 9.804], [5.976, 8.555, 7.367], [4.214, 4.76, 5.456], [7.401, 4.099, 7.566], [1.845, 5.214, 13.016], [7.68, 6.625, 14.211], [4.184, 0.961, 9.721], [7.81, 5.347, 13.238], [1.053, 5.916, 9.086], [6.67, 1.279, 11.653], [4.014, 4.649, 11.749], [0.548, 10.159, 9.397], [0.397, 3.42, 14.588], [4.566, 9.791, 5.291], [4.319, 6.324, 5.951], [0.027, 3.972, 11.206], [2.197, 5.483, 10.141], [5.875, 4.902, 22.072], [8.462, 3.149, 23.171], [3.212, 10.151, 23.164], [1.423, 4.859, 17.715], [8.464, 10.149, 23.168], [7.315, 1.402, 23.596], [4.466, 6.65, 21.588], [1.744, 6.651, 21.783], [0.628, 4.902, 22.075], [4.3, 6.82, 19.398], [2.796, 3.827, 18.572], [-0.747, 3.229, 19.438], [8.461, 6.648, 23.17], [4.506, 4.905, 23.547], [0.451, 8.312, 19.922], [0.459, 4.918, 19.82], [-0.744, 8.404, 23.537], [2.635, 6.404, 18.361], [2.584, 8.437, 16.305], [0.628, 8.402, 22.067], [5.577, 10.151, 17.873], [7.314, 4.902, 23.599], [7.603, 8.61, 16.379], [-0.745, 4.897, 23.545], [8.428, 4.903, 19.788], [0.029, 1.399, 19.91], [1.599, 8.196, 17.928], [9.081, 3.114, 15.515], [3.228, 1.29, 19.277], [5.877, 8.397, 22.069], [0.098, 6.643, 17.711], [1.741, 3.154, 21.787], [5.754, 1.371, 19.937], [8.746, 9.49, 13.216], [5.455, 6.942, 17.837], [-0.783, 3.144, 21.589], [4.282, 2.983, 19.433], [6.996, 6.648, 21.777], [3.135, 8.672, 19.212], [4.463, 3.16, 21.587], [5.879, 1.402, 22.069], [1.741, 10.153, 21.775], [-0.721, 10.018, 19.483], [4.504, 1.403, 23.536], [6.734, 1.409, 17.917], [4.342, 10.242, 19.491], [7.315, 8.395, 23.596], [-0.422, 8.456, 15.376], [6.991, 3.154, 21.782], [2.065, 8.406, 23.594], [7.928, 2.779, 18.805], [3.212, 3.153, 23.173], [0.264, 9.808, 17.732], [0.626, 1.402, 22.069], [7.923, 6.604, 18.104], [2.065, 1.4, 23.594], [8.18, 10.473, 18.336], [-0.786, 10.153, 21.583], [4.506, 8.402, 23.54], [6.908, 8.457, 18.264], [7.042, 4.669, 18.324], [2.064, 4.905, 23.604], [3.214, 6.652, 23.173], [9.484, 6.638, 19.498], [4.464, 10.148, 21.58], [5.619, 8.411, 19.971], [8.425, 8.406, 19.682], [5.421, 4.964, 19.821], [-0.779, 6.647, 21.59], [-0.125, 3.486, 17.482], [-0.745, 1.397, 23.543], [6.988, 10.149, 21.787], [2.01, 5.078, 15.771], [-0.154, 5.968, 14.577], [5.568, 3.136, 17.851], [10.156, 1.146, 12.253], [7.768, 1.67, 16.272], [2.008, 10.239, 14.974], [8.851, 6.733, 16.098], [10.041, 7.832, 13.408], [5.928, 10.375, 11.275], [8.052, 4.577, 16.552], [3.452, 9.686, 11.405], [2.238, 1.815, 12.231], [9.135, 10.123, 16.266], [10.003, 2.067, 10.429], [4.08, 6.704, 15.531], [6.375, 8.838, 14.016]]}, "run_times": ["melt and quench of 2 cells with the learned potential PET-MAD, 64 runs (160 atoms): 1,968 to 5,215 s each on 4 vCPUs (AMD EPYC, Intel Xeon).", "r²SCAN relaxation, 125 runs (160 atoms): 128 to 1,288 s each on 16 vCPUs (AMD EPYC, Intel Xeon).", "HSE06 single point, 4 runs (160 atoms): 514 to 918 s each on 16 vCPUs (AMD EPYC, Intel Xeon)."]}